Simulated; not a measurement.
{"formula": "TiTaAl", "space_group": "Pnma", "property": "electric field gradients and quadrupole couplings", "method": {"name": "r²SCAN", "program": "dft", "known_error": "In our tests on 74 crystals, 83 quadrupole couplings of various elements lay typically 10% from the measured ones, and within 25% four times in five, though small ones can be far off."}, "notes": ["The gradients are for atoms at rest. Vzz is the tensor's principal value of largest size. A coupling is the size of eQVzz/h, for the isotope's tabulated quadrupole moment Q (Stone, IAEA, INDC(NDS)-0833, 2021).", "Spin–orbit coupling is left out, which can move the gradients at and beside Ta. In our tests it moved some heavy elements' by next to nothing, and Bi's in Bi₂Se₃ by over half."], "caution": "Some of these results are doubtful; see the notes after them.", "structure": {"cell": {"a": 5.335, "b": 4.487, "c": 8.423}, "sites": [["Ti", "4c", 0.1129, 0.25, 0.1882], ["Ta", "4c", 0.1538, 0.25, 0.5243], ["Al", "4c", 0.1789, 0.25, 0.8513]], "relaxed_in": "r²SCAN", "starting_structure": "a calculated one from the Open Quantum Materials Database"}, "values": {"sites": {"Ti": {"Vzz_1e21_V_per_m2": -2.48, "asymmetry": 0.18, "isotope": "49Ti", "quadrupole_coupling_size_MHz": 14.8, "highest_NQR_line_MHz": 3.16}, "Ta": {"Vzz_1e21_V_per_m2": 6.68, "asymmetry": 0.41, "isotope": "181Ta", "quadrupole_coupling_size_MHz": 512, "highest_NQR_line_MHz": 108}, "Al": {"Vzz_1e21_V_per_m2": 1.53, "asymmetry": 0.43, "Vzz_axis": "towards a neighbouring Ta", "isotope": "27Al", "quadrupole_coupling_size_MHz": 5.42, "highest_NQR_line_MHz": 1.57}}}, "ground_state": {"method": "r²SCAN", "program": "dft", "energy_above_hull_meV_per_atom": 64, "magnetic_order": "none"}, "notes_on_the_results": {"notes": ["By Löwdin's projections, Al's p orbital along the axis of Vzz holds 0.81 electrons, and the two across it 0.89 each on average. These counts move charge from anions to cations, so they compare only between sites with like neighbours, and to about 0.03 electron. In our tests an imbalance of under 0.2 electron followed the gradient poorly.", "At Ti and Ta, a coarser mesh of k-points may change the gradient by up to a quarter, or by 0.04 × 10²¹ V/m² where it is small.", "The remaining notes are on the crystal's structure and ground state.", "The crystal lies 64 meV per atom above another structure of this formula, one built by analogy with a form of TiTaGa, in space group P6_3/mmc."]}, "run_times": {"this_property": ["r²SCAN single point with electric field gradients, 2 runs (12 atoms): 8 s (450 k-points) and 14 s (972 k-points) on 16 vCPUs (Intel Xeon).", "r²SCAN single point (12 atoms, 450 k-points): 16 s on 16 vCPUs (Intel Xeon).", "Together these used 10 vCPU-minutes."]}}